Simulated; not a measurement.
{"formula": "PaHSe", "space_group": "P-6m2", "property": "relaxed structure and formation energy", "method": {"name": "r²SCAN", "program": "dft", "known_error": "On compounds of Pa to Cm in our tests, with or without rVV10, it missed over 50 measured formation enthalpies by 0.07 to 0.08 eV per atom and 147 volumes by 2.2% on average. Its competing phases and elements may have used any of our builds. Put on one zero, their energies agreed within 0.13 meV per atom in nine of ten, but about one magnetic run in fifty ended in another state."}, "notes": ["A learned potential took the relaxation's first steps, and DFT finished it. No distortion of lower symmetry was looked for, except any that an order of spins or orbitals brings, so the crystal may be unstable against one.", "The values with spin–orbit coupling rest on a further run, with no atom moved and the spins started along c. All the others leave it out. With Pa to Cm we haven't tested the coupling's effect on the formation energy against measurement, and it can differ much between functionals and between programs.", "The hull is built from a list of measured and predicted phases of these elements, in the same method. Most of those were relaxed by a learned potential and then loosely by DFT, which in a few left the potential's cell as it was.", "In our tests the cohesive energies of Th to Cm missed by up to 1 eV per atom.", "The formation energy leaves out zero-point energy, which matters with so much hydrogen.", "Our list of phases has no other structure of this formula, so none was compared.", "Few compounds of Pa have been made, so a missing competing phase is likelier than usual.", "A partly filled 5f shell has several states in r²SCAN, and a calculation can end in one that is up to 0.1 eV per atom above the lowest, with another gap and another ranking of the magnetic orders. In our tests, r²SCAN's volumes for metals with moments on uranium, plutonium or americium ran from 6% too small to 15% too large.", "Protactinium has no stable isotope, so this crystal is radioactive.", "r²SCAN can give a metal moments that are too large, or that the real one lacks, and can choose the wrong order."], "caution": "Some of these results are doubtful; see the notes after them.", "structure": {"cell": {"a": 3.898, "c": 4.043}, "sites": [["Pa", "1a", 0, 0, 0], ["H", "1c", "1/3", "2/3", 0], ["Se", "1f", "2/3", "1/3", 0.5]], "relaxed_in": "r²SCAN", "before_relaxation": {"source": "a calculated one from the Alexandria database", "space_group": "P-6m2", "cell": {"a": 3.895, "c": 3.93}, "sites": [["Pa", "1a", 0, 0, 0], ["H", "1c", "1/3", "2/3", 0], ["Se", "1f", "2/3", "1/3", 0.5]]}}, "values": {"formation_energy_eV_per_atom": -1.147, "energy_above_hull_meV_per_atom": 0, "cohesive_energy_eV_per_atom": 4.89, "band_gap_eV": 0.0, "states_at_fermi_level_per_eV_per_atom": 0.24, "unenhanced_sommerfeld_coefficient_mJ_per_K2_per_mol_of_atoms": 0.57, "density_g_per_cm3": 9.71, "volume_Å3_per_atom": 17.73, "magnetic_order": "antiferromagnetic", "kind_of_order_is_decided_in_this_method": true, "net_moment_μB_per_formula_unit": 0.0, "formation_energy_with_spin_orbit_eV_per_atom": -1.137, "band_gap_with_spin_orbit_eV": 0.0, "states_at_fermi_level_with_spin_orbit_per_eV_per_atom": 0.28, "dimensions_of_bonding": 3, "is_polar": false, "nearest_neighbours_Å": {"Pa–H": 2.25, "Pa–Se": 3.03}, "neighbours": {"Pa": "3 H at 2.25 Å and 6 Se at 3.03 Å [PaH₃Se₆ tricapped trigonal prism]", "H": "3 Pa at 2.25 Å", "Se": "6 Pa at 3.03 Å"}, "shortest_distances_of_other_pairs_Å": {"Pa–Pa": 3.9}, "lowest_mixture_of_other_formulas": [{"formula": "Pa2HSe3", "space_group": "Pnma", "share_of_atoms": 0.667, "formation_energy_eV_per_atom": -1.472, "structure_is_from": "Alexandria"}, {"formula": "PaH3", "space_group": "Pm-3n", "share_of_atoms": 0.296, "formation_energy_eV_per_atom": -0.413, "structure_is_from": "the Materials Project"}, {"formula": "Pa", "share_of_atoms": 0.037}], "energy_above_that_mixture_meV_per_atom": -43}, "notes_on_the_results": {"notes": ["The states at the Fermi level are averaged over about 0.1 eV. Its bands overlap so little that this average may be what gives it most of them, so they and the Sommerfeld coefficient are only rough.", "Through its 3 H and 6 Se, Pa shares faces with 8 Pa, and corners with 12 Pa.", "The formation energy is relative to tetragonal Pa, H₂ molecules and trigonal Se.", "The relaxed crystal is itself among the listed phases, one from OQMD.", "The moments on protactinium are the spins alone, without the orbital moment, which opposes the spin and is usually as large or larger. The real moments on protactinium, and their order, may be quite different, and in many such metals they vanish.", "Against the structure on which the magnetic orders were first compared, the lowest one's relaxation strains the crystal by up to 2.6%.", "It has no gap, as the valence and conduction bands overlap, by at least 0.17 eV. DFT can miss strong correlation in the 5f bands of protactinium, so the real states at the Fermi level may be quite different.", "With spin–orbit coupling it has no gap, as the valence and conduction bands overlap by at least 0.18 eV. Without it there is none, as they overlap by at least 0.17 eV. The two overlaps come from different k-points, so a change in them needn't all be the coupling's."]}, "run_times": {"relaxation_and_ground_state": ["The learned potential PET-MAD, first guess at the structure, which DFT may not use (3 atoms): 18 s on 4 vCPUs (AMD EPYC).", "r²SCAN single point, 11 runs: from 3 s (3 atoms, 6×6×6 k-mesh, spin-polarised) to 8 s (6 atoms, 500 k-points, spin-polarised, light settings) on 4 vCPUs (AMD EPYC), summing to 55 s.", "r²SCAN single point, 4 runs (spin-polarised): from 8 s (12 atoms, 360 k-points, light settings) to 23 s (12 atoms, 324 k-points, light settings) on 16 vCPUs, summing to 64 s.", "r²SCAN relaxation (3 atoms, 10×10×10 k-mesh, spin-polarised, 5 steps): 9 s on 4 vCPUs (AMD EPYC).", "r²SCAN relaxation, 3 runs (spin-polarised, 5 steps): from 5 s (6 atoms, 500 k-points) to 11 s (3 atoms, 5,202 k-points) on 16 vCPUs (AMD EPYC), summing to 26 s.", "r²SCAN single point with band energies, 4 runs (6 atoms, 2,601 k-points, spin-polarised): from 7 s (bands at 20 k-points) to 13 s (bands at 508 k-points) on 16 vCPUs, summing to 40 s.", "r²SCAN single point with density of states (6 atoms, 256 k-points, 2,048-point k-mesh for the density of states, spin-polarised): 10 s on 4 vCPUs (AMD EPYC).", "r²SCAN+SOC single point with density of states (6 atoms, 256 k-points, 2,048-point k-mesh for the density of states): 22 s on 16 vCPUs (Intel Xeon).", "r²SCAN+SOC single point with band energies (6 atoms, 256 k-points, bands at 11 k-points): 15 s on 4 vCPUs (AMD EPYC).", "Together these used 48 vCPU-minutes."]}}